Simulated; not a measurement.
{"formula": "Mg2Zn2As3", "space_group": "C2/m", "property": "electric field gradients and quadrupole couplings", "method": {"name": "r²SCAN", "program": "dft", "known_error": "In our tests on 74 crystals, 83 quadrupole couplings of various elements lay typically 10% from the measured ones, and within 25% four times in five, though small ones can be far off."}, "notes": ["The gradients are for atoms at rest. Vzz is the tensor's principal value of largest size. A coupling is the size of eQVzz/h, for the isotope's tabulated quadrupole moment Q (Stone, IAEA, INDC(NDS)-0833, 2021). A site's number counts its element's sites in the structure's order."], "caution": "Some of these results are doubtful; see the notes after them.", "values": {"sites": {"Mg1": {"Vzz_1e21_V_per_m2": 1.06, "asymmetry": 0.0, "isotope": "25Mg", "quadrupole_coupling_size_MHz": 5.1, "highest_NQR_line_MHz": 1.53}, "Mg2": {"Vzz_1e21_V_per_m2": 0.43, "asymmetry": 0.27, "isotope": "25Mg", "quadrupole_coupling_size_MHz": 2.07, "highest_NQR_line_MHz": 0.612}, "Zn1": {"Vzz_1e21_V_per_m2": 1.15, "asymmetry": 0.11, "isotope": "67Zn", "quadrupole_coupling_size_MHz": 3.38, "highest_NQR_line_MHz": 1.01}, "Zn2": {"Vzz_1e21_V_per_m2": -2.77, "asymmetry": 0.69, "isotope": "67Zn", "quadrupole_coupling_size_MHz": 8.17, "highest_NQR_line_MHz": 2.27}, "As1": {"Vzz_1e21_V_per_m2": 3.79, "asymmetry": 0.87, "Vzz_axis": "along a", "isotope": "75As", "quadrupole_coupling_size_MHz": 28.5, "highest_NQR_line_MHz": 15.9}, "As2": {"Vzz_1e21_V_per_m2": -5.33, "asymmetry": 0.22, "Vzz_axis": "at 60° to its shortest bond (to Zn)", "isotope": "75As", "quadrupole_coupling_size_MHz": 40.1, "highest_NQR_line_MHz": 20.2}, "As3": {"Vzz_1e21_V_per_m2": 26.2, "asymmetry": 0.33, "Vzz_axis": "towards a neighbouring As", "isotope": "75As", "quadrupole_coupling_size_MHz": 197, "highest_NQR_line_MHz": 100}}}, "structure": {"cell": {"a": 15.136, "b": 4.046, "c": 10.879, "beta": 124.88}, "sites": [["Mg", "4i", 0.1448, 0, 0.4865], ["Mg", "4i", 0.2359, 0, 0.8222], ["Zn", "4i", 0.0695, 0, 0.1474], ["Zn", "4i", 0.4372, 0, 0.1877], ["As", "4i", 0.1366, 0, 0.9828], ["As", "4i", 0.3572, 0, 0.6918], ["As", "4i", 0.4041, 0, 0.3871]], "relaxed_in": "r²SCAN", "starting_structure": "a guess, made by putting other elements into another crystal's structure, and relaxing or resizing it with learned potentials"}, "ground_state": {"method": "r²SCAN", "program": "dft", "energy_above_hull_meV_per_atom": 62, "magnetic_order": "none"}, "notes_on_the_results": {"notes": ["By Löwdin's projections, As1's p orbital along the axis of Vzz holds 1.56 electrons, and the two across it 1.62 each on average; As2's p orbital along the axis of Vzz holds 1.67 electrons, and the two across it 1.61 each on average; As3's p orbital along the axis of Vzz holds 1.08 electrons, and the two across it 1.64 each on average. These counts move charge from anions to cations, so they compare only between sites with like neighbours, and to about 0.03 electron. In our tests such counts followed large changes of a gradient, but not always those of about 10%.", "Where the asymmetry is near 1, Vzz's sign and axis say little.", "The remaining notes are on the crystal's structure and ground state.", "In r²SCAN, a gap as narrow as this crystal's is often half the real one, or less."]}, "run_times": {"this_property": ["r²SCAN single point with electric field gradients (14 atoms, 144 k-points): 29 s on 4 vCPUs (AMD EPYC).", "r²SCAN single point (14 atoms, 144 k-points): 40 s on 4 vCPUs (AMD EPYC).", "Together these used 4.6 vCPU-minutes."]}}